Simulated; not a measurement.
{"formula": "MgTi3S6", "space_group": "P-3m1", "property": "magnetic ground state among collinear orders", "method": {"name": "r²SCAN+rVV10", "program": "dft", "known_error": "On metals with no moment on V to Ni or in an f shell in our tests, it told rightly whether a magnet has a net moment or is an antiferromagnet in 4 of 7, gave moments to 7 of 18 that have no magnetic order, and made weak magnets' moments several times too large. Its competing phases and elements may have used any of our builds. Put on one zero, their energies agreed within 0.13 meV per atom in nine of ten, but about one magnetic run in fifty ended in another state."}, "notes": ["The moments are spins alone, and a site's is that within a sphere whose radius is about 0.4 of its atom's shortest bond.", "A label such as Ti2 counts that element's sites, in the structure's order.", "The polarisation is averaged over about 0.1 eV.", "Without a U, r²SCAN+rVV10 can turn an insulating sulfide or selenide with moments into a metal, as r²SCAN did GaV₄S₈ in our tests, though most such metals had no gap in HSE06 either.", "r²SCAN+rVV10 can give a metal moments that are too large, or that the real one lacks, and can choose the wrong order."], "caution": "Some of these results are doubtful; see the notes after them.", "values": {"magnetic_order": "ferromagnetic", "kind_of_order_is_decided_in_this_method": false, "net_moment_μB_per_formula_unit": 1.93, "magnetisation_T": 0.12, "site_moments_μB": {"Ti2": 0.68}, "spin_polarisation_at_fermi_level_percent": 62, "list_of_orders": [{"order": "parallel spins", "energy_meV_per_magnetic_atom": 0}, {"order": "spins opposed in none of the Ti2–Ti2 pairs at 3.48 Å, none at 6.40 Å and all at 11.18 Å", "energy_meV_per_magnetic_atom": 0.3}, {"order": "spins opposed in none of the Ti2–Ti2 pairs at 3.48 Å, all at 6.40 Å and none at 11.18 Å", "energy_meV_per_magnetic_atom": 2.7}, {"order": "spins opposed in none of the Ti2–Ti2 pairs at 3.48 Å, all at 6.40 Å and all at 11.18 Å", "energy_meV_per_magnetic_atom": 2.7}]}, "structure": {"cell": {"a": 3.481, "c": 17.582}, "sites": [["Mg", "1a", 0, 0, 0], ["Ti", "1b", 0, 0, 0.5], ["Ti", "2c", 0, 0, 0.182], ["S", "2d", "1/3", "2/3", 0.0886], ["S", "2d", "1/3", "2/3", 0.4215], ["S", "2d", "1/3", "2/3", 0.7454]], "relaxed_in": "r²SCAN+rVV10", "starting_structure": "a calculated one from the Materials Project"}, "ground_state": {"method": "r²SCAN+rVV10", "program": "dft", "energy_above_hull_meV_per_atom": 99}, "notes_on_the_results": {"notes": ["By their coarse meshes of k-points, the list's energies can be several meV off.", "The crystal's relaxation moved far from the starting structure.", "Learned potentials relaxed some other structures of this formula and put them higher, and DFT didn't calculate them, so one may still be lower.", "The magnetic order is undecided, since the lowest states are too close to rank with confidence. One of them has opposed spins and no net moment, and the values are for another.", "This is the lowest state found from 16 collinear starts. The list's distances and energies, per magnetic atom, are from rougher runs with fewer k-points, on the structure relaxed from parallel spins. With the full k-points, and relaxed only where that promised a gain, the best other state lies within 0.1 meV per magnetic atom of it. The list leaves out further states, from +33 up. The atoms that count as magnetic here are 2/3 of the Ti.", "It isn't a half-metal: the minority spin has a gap of 0.52 eV, but the Fermi level lies 0.06 eV above it."]}}